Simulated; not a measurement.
{"formula": "CoAs2", "space_group": "Pnnm", "property": "orbital make-up of the electronic states", "method": {"name": "r²SCAN, with Löwdin's projections of the states", "program": "our DFT code", "known_error": "In our tests on 61 crystals, our DFT code and VASP agreed within 0.05 eV on a centre and 1 point on a share nine times in ten, but another choice of orbitals often changes a share by 10 to 60% of itself, and typically moves a centre by 0.1 eV, or by 0.3 for an early metal's d and 0.7 for a metal's p."}, "notes": ["Our DFT code projects the states on free atoms' orbitals, made orthogonal by Löwdin's method, and our own script averages over energy, so counts and shares are approximate.", "A shell's centre is the mean energy of the middle 80% of its filled states, over all its element's atoms, and its marks are the means around their 10% and 90% points. Its count includes its share of the bonds, so a formally empty shell has one too.", "Energies are from the Fermi level, and states are counted down to −12 eV, or −17 for As 4s and As 4p. A shell may have gaps between its marks, so its centre is a mean and needn't be a level. Weight in a distant band can pull a mark far out, and the centre too.", "Densities of states are of both spins, and are converged to about 5%, except beside narrow peaks and in dips. Those at the Fermi level are averaged over about 0.1 eV, so beside a steep edge they take in its tail.", "The rest of the states lies in shells that aren't named, such as most elements' outer s, or in no orbital, as between the atoms. Most metals' empty p shells aren't projected on, so their neighbours' counts and shares take in part of that weight.", "The remaining notes are on the crystal's structure and ground state.", "A measured crystal that otherwise matches it is reported with a distortion to a lower symmetry, which the calculated one lacks.", "A real form can lie above another if it is made at high pressure or temperature. DFT can also misrank two forms, as r²SCAN puts rutile above anatase, and hcp Co above bcc.", "r²SCAN puts the magnetic metals Cr, Fe and Co too low in energy beside many of their compounds, so one that has been made can seem unstable, most of all where that element is among its competing phases."], "structure": {"cell": {"a": 5.068, "b": 5.857, "c": 3.103}, "sites": [["Co", "2a", 0, 0, 0], ["As", "4g", 0.1874, 0.3655, 0]], "relaxed_in": "r²SCAN", "starting_structure": "a calculated one from the Materials Project"}, "values": {"filled_shells": {"Co 3d": {"electrons_per_atom": 7.9, "centre_eV": -2.01, "lower_mark_eV": -4.0, "upper_mark_eV": -0.8}, "As 4s": {"electrons_per_atom": 1.7, "centre_eV": -11.22, "lower_mark_eV": -13.7, "upper_mark_eV": -6.5}, "As 4p": {"electrons_per_atom": 3.4, "centre_eV": -3.78, "lower_mark_eV": -8.0, "upper_mark_eV": -1.3}}, "states_at_the_fermi_level_per_eV_per_atom": 0.28, "mean_states_per_eV_per_atom_in_ranges_from_the_fermi_level": {"−1.5 to 0 eV": 0.77, "−0.3 to 0 eV": 0.36, "0 to 0.3 eV": 0.24, "0 to 1.5 eV": 0.33}, "shares_at_the_fermi_level_percent": {"Co 3d": 56, "As 4p": 37, "As 4s": 4, "the rest": 3}, "states_at_the_fermi_level_per_eV_per_atom_of_its_element": {"Co 3d": 0.48, "As 4s": 0.015, "As 4p": 0.16}}, "ground_state": {"method": "r²SCAN", "program": "our DFT code", "energy_above_hull_meV_per_atom": 20, "magnetic_order": "none"}, "notes_on_the_results": {"notes": ["Within 1.5 eV of the Fermi level the density of states, per eV and atom and averaged over about 0.1 eV, is highest (1.55) at −1.15 eV. Within 1.5 eV of the Fermi level it is lowest (0.15) at −0.70 eV.", "The remaining notes are on the crystal's structure and ground state.", "The crystal lies 20 meV per atom above another structure of this formula, a measured one (COD 9009908) in space group P2_1/c."]}, "run_times": {"this_property": ["Our DFT code, r²SCAN single point with density of states (6 atoms, 462 k-points, 3,003-point k-mesh for the density of states): 13 s on 16 vCPUs (AMD EPYC)."]}}